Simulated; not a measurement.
{"material": "amorphous SiO₂/largely crystalline HfO₂ with an oxide layer of 50% Al and 50% Hg", "family": "dipole layers between amorphous silica and largely crystalline hafnia", "design": {"dopant": "Hg", "codopant": "Al", "share": 50}, "added_cations_1e14_per_cm2": {"Al": 3.63, "Hg": 3.63}, "method": "Learned potentials made this structure. NEP89 quenched the two films, and PET-MAD relaxed them, and then, with every mass set to 25 u, melted the middle of the stack at 5000 K, held it at 3200 K for 4.5 ps, cooled it to 1400 K in 9 ps and then to 100 K, and relaxed it. r²SCAN at 500 eV (PAW, Γ point, dipole correction) then relaxed it for up to 12 steps, towards 0.12 eV/Å. Atoms tagged 0 stayed where the potentials put them, and those tagged 2 moved as one body. The undoped stacks' and crystalline oxides' values were calculated beforehand in the DFT code, with the same PAW files. A threshold shift is the vacuum step of a blank, which is the same stack with a layer of HfO₂, less this stack's.", "check_against_measurements": "This method missed its check: for six elements, differences between mean shifts were 0.32 V off, where 0.25 was allowed and predicting no change gives 0.44. That supports a large change's direction, and not its size. The other quantities are unchecked. Measured with Al alone, in other stacks: +40 mV for each 10¹⁴/cm² (Suarez-Segovia et al., IEEE Electron Device Letters), and +0.12 V for 0.56 nm of its oxide (Zheng et al., IEEE Transactions on Electron Devices, 2022). No measured shift was compared for Hg.", "limits": "There is no silicon channel, gate metal or fixed charge, and the layer was put at the interface by hand. The potentials have no explicit long-range electrostatics. PET-MAD's energies favour large dipoles more than r²SCAN's do, so it probably exaggerates differences between layers. The slab's free faces can set its gap. The melt's height is fixed by an assumed volume for each oxide, which the added thickness mostly repeats.", "note": "This is one small glass. Its step scatters from glass to glass by 0.6 to 1.2 V, depending on the layer, so only the mean of many is a prediction. A state's shares are as the DFT code divides it among the atoms, and another division would give other shares.", "zero_of_the_shifts": "The blank only adds HfO₂ to HfO₂, which should shift nothing, yet its vacuum step lies 0.26 ± 0.05 V from that of the stack with no layer, for an unknown cause. So the zero of these shifts is unsure by about that much, and those from the blank were mostly more negative than the measured ones.", "threshold_shift_of_all_cells_V": {"mean": -0.323, "standard_error": 0.075, "cells": 103, "mean_from_the_stack_with_no_layer": -0.052}, "r2SCAN": {"vacuum_step_hafnia_less_silica_eV": -0.296, "slab_gap_eV": 2.179, "highest_filled_state_shares": {"O": 0.94, "Si": 0.0, "Hf": 0.05, "Al": 0.0, "Hg": 0.0}, "lowest_empty_state_shares": {"O": 0.52, "Si": 0.03, "Hf": 0.01, "Al": 0.01, "Hg": 0.43}, "threshold_shift_V": -1.122, "largest_force_left_eV_per_angstrom": 0.285, "dopants": {"Al": {"effective_coordination_number": 4.51, "oxygen_bond_angstrom": 1.833, "share_of_its_oxygens_on_Si": 0.62, "share_of_its_oxygens_on_Hf": 0.38}, "Hg": {"effective_coordination_number": 2.06, "oxygen_bond_angstrom": 2.037, "share_of_its_oxygens_on_Si": 0.71, "share_of_its_oxygens_on_Hf": 0.29}}, "Si_O_Si_bridges": 39, "oxygens_on_one_Si": 18, "O_O_bonds": 0}, "structure_from_the_learned_potentials": {"cell_angstrom": [10.5, 10.5, 29.0], "elements": "O O O O O O Si O O O O O Si Si O O Si O O Si O O Si Si O O O Si O Si Si O O O O O Si O O O Si O O Si Si Si O Si Si Si Si Si O O Si Si O O O O O Si O O Si O O O O O O O Hf O Hf Hf O Hf Hf Hf O Hf O O O O O O O Hf Hf O Hf Hf O O O O Hf O O O Hf O O O O Hf O O O O O Hf O O O Hf Hf Hf O Hf O O O Hf Hf O O O O O O O O O O Hf Hf O O O Hf O Al O Al Al O Hg O Hg O Al O Hg O Hg O O O O", "tags": "110111010000111101000011111101010110011010100010111110011111100110000001211121212222122121212111212211212112111221112111122221221122122221211122111111111111111111", "positions_angstrom": [[8.437, 4.455, 11.044], [1.487, 0.547, 12.473], [5.738, 10.232, 6.43], [5.4, 5.756, 16.178], [3.63, 9.896, 13.583], [4.723, 1.852, 10.577], [6.43, 6.566, 7.659], [2.048, 3.913, 13.166], [1.25, 0.537, 7.543], [0.655, 1.933, 5.423], [3.642, 8.702, 6.868], [6.142, 5.999, 9.18], [4.458, 0.554, 14.477], [4.953, 6.574, 10.199], [10.069, 1.36, 9.185], [6.273, 10.397, 11.291], [0.728, 7.141, 8.059], [2.246, 1.848, 9.601], [9.621, 7.134, 5.513], [8.644, 1.46, 8.398], [10.139, 5.967, 7.817], [3.02, 0.403, 5.75], [6.766, 4.854, 16.188], [0.348, 0.913, 15.475], [7.956, 8.39, 11.135], [9.552, 2.161, 11.656], [10.215, 7.576, 11.962], [2.832, 2.297, 16.296], [0.461, 9.756, 5.318], [6.532, 8.875, 11.677], [0.999, 1.764, 8.58], [4.247, 5.559, 11.253], [2.16, 6.698, 7.407], [1.009, 7.421, 9.637], [6.946, 2.459, 11.852], [4.944, 6.432, 6.944], [1.363, 0.512, 5.927], [7.844, 2.395, 9.449], [10.3, 9.835, 10.674], [7.773, 0.113, 8.172], [3.618, 0.952, 9.775], [8.379, 9.39, 6.001], [0.427, 2.222, 14.487], [7.14, 9.61, 7.058], [4.124, 10.233, 6.808], [3.674, 7.267, 7.579], [5.308, 1.272, 13.293], [10.28, 2.947, 6.408], [1.175, 7.465, 11.235], [9.39, 8.946, 11.629], [2.631, 9.968, 12.251], [8.248, 2.849, 10.978], [2.259, 3.787, 15.808], [0.056, 8.493, 7.464], [9.87, 8.713, 6.011], [5.772, 1.385, 11.75], [3.382, 10.245, 10.829], [2.216, 8.398, 12.018], [3.436, 1.74, 14.934], [1.602, 5.935, 11.661], [0.81, 9.939, 15.083], [9.252, 5.818, 6.461], [8.962, 2.128, 6.946], [5.47, 7.79, 11.176], [1.154, 3.714, 14.485], [9.746, 4.379, 5.817], [3.961, 7.389, 9.174], [6.796, 8.162, 7.722], [7.65, 5.815, 6.866], [4.055, 0.388, 8.301], [0.745, 3.134, 7.723], [6.441, 8.725, 13.363], [5.194, 6.652, 22.152], [8.516, 4.156, 19.888], [5.286, 0.283, 18.047], [8.552, 5.583, 18.46], [5.193, 2.768, 23.625], [7.02, 8.391, 19.558], [3.443, 4.064, 23.255], [1.666, 0.31, 18.545], [1.694, 2.768, 23.628], [6.945, 9.315, 23.253], [10.444, 0.285, 21.867], [6.943, 2.814, 21.671], [1.566, 7.004, 16.14], [5.196, 8.02, 23.623], [5.193, 10.46, 23.677], [7.016, 9.664, 17.886], [3.441, 2.813, 21.671], [3.184, 5.888, 16.322], [3.444, 9.314, 23.253], [6.979, 1.66, 17.911], [6.941, 4.064, 23.255], [10.363, 3.219, 19.476], [5.071, 6.956, 20.083], [1.609, 4.078, 19.657], [3.444, 0.286, 21.864], [8.421, 1.577, 20.01], [8.691, 6.65, 22.153], [10.447, 8.065, 21.667], [1.753, 6.954, 19.964], [9.777, 7.629, 15.351], [10.444, 9.312, 23.254], [10.411, 1.44, 18.525], [3.445, 5.537, 21.866], [9.933, 4.225, 17.754], [5.172, 1.609, 19.83], [1.693, 6.65, 22.151], [6.775, 4.35, 17.807], [3.553, 4.658, 17.873], [1.489, 1.384, 16.596], [8.694, 8.019, 23.624], [8.693, 10.461, 23.682], [6.822, 2.914, 19.55], [3.386, 9.892, 18.048], [1.625, 9.4, 19.912], [10.444, 2.812, 21.673], [8.645, 0.432, 18.33], [0.066, 8.01, 19.466], [3.358, 3.207, 19.545], [8.866, 9.384, 19.598], [5.195, 1.401, 22.153], [3.445, 8.063, 21.669], [1.693, 5.21, 23.678], [5.193, 5.21, 23.68], [5.198, 5.744, 18.509], [1.693, 1.4, 22.155], [8.695, 2.769, 23.628], [5.179, 4.21, 19.854], [3.631, 2.072, 17.677], [8.69, 5.21, 23.682], [6.942, 5.536, 21.866], [3.816, 7.18, 17.784], [6.947, 8.065, 21.668], [1.693, 8.018, 23.622], [6.946, 0.288, 21.865], [1.694, 10.46, 23.681], [3.407, 8.298, 19.529], [10.442, 4.064, 23.257], [2.043, 1.593, 20.003], [6.917, 6.882, 18.27], [8.784, 6.89, 20.052], [8.695, 1.402, 22.156], [10.441, 5.536, 21.868], [3.016, 5.242, 12.511], [10.053, 6.788, 17.811], [10.037, 5.968, 16.112], [10.346, 0.651, 11.913], [3.496, 5.993, 14.101], [7.977, 2.255, 15.465], [5.242, 9.414, 19.621], [4.868, 7.44, 13.83], [5.191, 0.086, 15.828], [0.604, 8.524, 16.118], [0.108, 4.864, 14.842], [10.284, 4.946, 11.494], [9.217, 10.004, 12.866], [8.156, 8.358, 14.487], [9.303, 0.84, 16.095], [8.202, 5.625, 16.177], [6.639, 3.675, 15.103], [0.337, 9.322, 17.698]]}, "structure_after_r2SCAN": {"cell_angstrom": [10.5, 10.5, 29.0], "elements": "O O O O O O Si O O O O O Si Si O O Si O O Si O O Si Si O O O Si O Si Si O O O O O Si O O O Si O O Si Si Si O Si Si Si Si Si O O Si Si O O O O O Si O O Si O O O O O O O Hf O Hf Hf O Hf Hf Hf O Hf O O O O O O O Hf Hf O Hf Hf O O O O Hf O O O Hf O O O O Hf O O O O O Hf O O O Hf Hf Hf O Hf O O O Hf Hf O O O O O O O O O O Hf Hf O O O Hf O Al O Al Al O Hg O Hg O Al O Hg O Hg O O O O", "tags": "110111010000111101000011111101010110011010100010111110011111100110000001211121212222122121212111212211212112111221112111122221221122122221211122111111111111111111", "positions_angstrom": [[8.123, 4.422, 11.205], [1.323, 0.313, 12.184], [5.738, 10.232, 6.43], [5.242, 5.479, 15.743], [3.48, 9.798, 13.426], [4.696, 1.733, 10.585], [6.43, 6.566, 7.659], [1.927, 3.527, 12.798], [1.25, 0.537, 7.543], [0.655, 1.933, 5.423], [3.642, 8.702, 6.868], [6.142, 5.999, 9.18], [4.37, 0.38, 14.298], [4.865, 6.435, 10.15], [10.072, 1.36, 9.176], [6.154, 10.138, 11.156], [0.728, 7.141, 8.059], [2.242, 1.841, 9.596], [9.621, 7.134, 5.513], [8.644, 1.46, 8.398], [10.139, 5.967, 7.817], [3.02, 0.403, 5.75], [6.597, 4.558, 15.758], [0.132, 0.395, 15.004], [7.828, 8.144, 11.35], [9.539, 2.219, 11.536], [10.181, 7.608, 11.924], [2.552, 2.0, 15.921], [0.461, 9.756, 5.318], [6.369, 8.664, 11.73], [0.999, 1.764, 8.58], [4.056, 5.33, 11.014], [2.16, 6.698, 7.407], [0.987, 7.403, 9.621], [6.979, 2.151, 11.776], [4.944, 6.432, 6.944], [1.363, 0.512, 5.927], [7.841, 2.466, 9.375], [9.891, 9.803, 10.508], [7.773, 0.113, 8.172], [3.574, 0.894, 9.759], [8.379, 9.39, 6.001], [0.224, 1.765, 14.049], [7.14, 9.61, 7.058], [4.124, 10.233, 6.808], [3.674, 7.267, 7.579], [5.382, 0.99, 13.208], [10.28, 2.947, 6.408], [1.101, 7.339, 11.21], [9.231, 8.903, 11.633], [2.526, 9.801, 12.087], [8.165, 2.832, 10.944], [1.86, 3.427, 15.452], [0.056, 8.493, 7.464], [9.87, 8.713, 6.011], [5.768, 1.144, 11.662], [3.312, 10.114, 10.698], [2.236, 8.207, 11.917], [3.456, 1.674, 14.661], [1.395, 5.785, 11.612], [0.514, 9.373, 14.749], [9.252, 5.818, 6.461], [8.962, 2.128, 6.946], [5.344, 7.533, 11.258], [0.915, 3.273, 14.026], [9.746, 4.379, 5.817], [3.961, 7.389, 9.174], [6.796, 8.162, 7.722], [7.65, 5.815, 6.866], [4.055, 0.388, 8.301], [0.745, 3.134, 7.723], [6.166, 8.583, 13.406], [5.015, 6.453, 21.705], [8.421, 3.964, 19.331], [5.153, 0.04, 17.719], [8.401, 5.456, 17.962], [5.014, 2.569, 23.179], [6.885, 8.176, 19.129], [3.264, 3.865, 22.809], [1.518, 0.14, 18.108], [1.515, 2.57, 23.181], [6.766, 9.116, 22.806], [10.265, 0.086, 21.42], [6.764, 2.616, 21.224], [1.169, 6.427, 15.816], [5.017, 7.821, 23.176], [5.014, 10.262, 23.231], [6.902, 9.453, 17.499], [3.262, 2.614, 21.224], [2.921, 5.532, 15.949], [3.265, 9.116, 22.806], [6.854, 1.444, 17.495], [6.762, 3.865, 22.809], [10.277, 3.046, 19.053], [4.863, 6.721, 19.621], [1.485, 3.962, 19.207], [3.265, 0.088, 21.417], [8.322, 1.404, 19.575], [8.512, 6.452, 21.707], [10.268, 7.866, 21.22], [1.548, 6.781, 19.498], [9.604, 7.12, 14.804], [10.265, 9.113, 22.808], [10.271, 1.381, 17.94], [3.266, 5.338, 21.42], [9.917, 4.279, 17.204], [5.003, 1.416, 19.39], [1.514, 6.452, 21.704], [6.628, 4.128, 17.39], [3.466, 4.285, 17.391], [1.377, 0.859, 16.022], [8.515, 7.82, 23.178], [8.514, 10.262, 23.236], [6.699, 2.721, 19.103], [3.233, 9.644, 17.697], [1.46, 9.248, 19.508], [10.265, 2.613, 21.227], [8.538, 0.228, 17.916], [-0.127, 7.909, 19.088], [3.194, 3.005, 19.133], [8.695, 9.231, 19.247], [5.016, 1.202, 21.706], [3.266, 7.865, 21.222], [1.514, 5.011, 23.232], [5.014, 5.012, 23.233], [5.035, 5.518, 18.049], [1.514, 1.202, 21.708], [8.516, 2.571, 23.181], [5.034, 4.001, 19.414], [3.195, 1.766, 17.375], [8.511, 5.011, 23.235], [6.763, 5.338, 21.419], [3.569, 6.879, 17.319], [6.768, 7.866, 21.221], [1.514, 7.82, 23.175], [6.767, 0.09, 21.418], [1.515, 10.261, 23.234], [3.212, 8.069, 19.099], [10.264, 3.866, 22.81], [1.734, 1.467, 19.593], [6.724, 6.686, 17.805], [8.599, 6.698, 19.602], [8.516, 1.203, 21.71], [10.262, 5.338, 21.421], [2.829, 4.946, 12.252], [9.732, 6.885, 17.307], [9.949, 5.47, 15.67], [10.172, 0.614, 11.731], [3.268, 5.697, 13.833], [7.815, 1.911, 15.012], [5.102, 9.169, 19.236], [4.598, 7.224, 13.732], [5.019, -0.159, 15.637], [0.172, 8.029, 15.922], [-0.195, 4.409, 14.242], [9.964, 4.982, 11.692], [9.098, 10.037, 12.803], [7.873, 7.897, 14.357], [9.107, 0.468, 15.672], [8.021, 5.34, 15.723], [6.467, 3.347, 14.716], [0.119, 9.203, 17.342]]}, "run_times": ["melt and quench of 2 cells with the learned potential PET-MAD, 64 runs (162 atoms): 2,296 to 6,358 s each on 4 vCPUs (AMD EPYC, Intel Xeon).", "r²SCAN relaxation, 126 runs (162 atoms): 115 to 1,462 s each on 16 vCPUs (AMD EPYC, Intel Xeon).", "HSE06 single point, 4 runs (162 atoms): 617 to 666 s each on 16 vCPUs (AMD EPYC)."]}